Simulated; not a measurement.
{"formula": "SrCuIn", "space_group": "C2/m", "property": "electric field gradients and quadrupole couplings", "method": {"name": "r²SCAN", "program": "dft", "known_error": "In our tests on 74 crystals, 83 quadrupole couplings of various elements lay typically 10% from the measured ones, and within 25% four times in five, though small ones can be far off."}, "notes": ["The gradients are for atoms at rest. Vzz is the tensor's principal value of largest size. A coupling is the size of eQVzz/h, for the isotope's tabulated quadrupole moment Q (Stone, IAEA, INDC(NDS)-0833, 2021).", "Spin–orbit coupling is left out, which can move the gradients at and beside In. In our tests it moved some heavy elements' by next to nothing, and Bi's in Bi₂Se₃ by over half."], "caution": "Some of these results are doubtful; see the notes after them.", "values": {"sites": {"Sr": {"Vzz_1e21_V_per_m2": -2.47, "asymmetry": 0.38, "isotope": "87Sr", "quadrupole_coupling_size_MHz": 18.2, "highest_NQR_line_MHz": 3.0}, "Cu": {"Vzz_1e21_V_per_m2": 6.04, "asymmetry": 0.55, "Vzz_axis": "at 73° to its shortest bond (to Cu)", "isotope": "63Cu", "quadrupole_coupling_size_MHz": 32.2, "highest_NQR_line_MHz": 16.9}, "In": {"Vzz_1e21_V_per_m2": 9.72, "asymmetry": 0.81, "isotope": "115In", "quadrupole_coupling_size_MHz": 182, "highest_NQR_line_MHz": 28.6}}}, "structure": {"cell": {"a": 12.648, "b": 4.441, "c": 5.676, "beta": 101.52}, "sites": [["Sr", "4i", 0.1164, 0, 0.321], ["Cu", "4i", 0.2141, 0, 0.8859], ["In", "4i", 0.4026, 0, 0.1877]], "relaxed_in": "r²SCAN", "starting_structure": "a calculated one from the Alexandria database"}, "ground_state": {"method": "r²SCAN", "program": "dft", "energy_above_hull_meV_per_atom": 54, "magnetic_order": "none"}, "notes_on_the_results": {"notes": ["By Löwdin's projections, Cu's d orbitals hold 9.76 electrons, and dxy + dx²−y² − (dxz + dyz)/2 − dz² is −0.03, with z along the axis of Vzz. These counts move charge from anions to cations, so they compare only between sites with like neighbours, and to about 0.03 electron. A positive imbalance makes Vzz more positive, but uneven p orbitals, which aren't counted, often outweigh it.", "At Sr and In, a coarser mesh of k-points may change the gradient by up to a quarter, or by 0.04 × 10²¹ V/m² where it is small.", "Where the asymmetry is near 1, Vzz's sign and axis say little."]}, "run_times": {"this_property": ["r²SCAN single point with electric field gradients, 2 runs (6 atoms): 15 s (1,200 k-points) and 23 s (2,700 k-points) on 16 vCPUs (AMD EPYC).", "r²SCAN single point (6 atoms, 672 k-points): 16 s on 16 vCPUs (AMD EPYC).", "Together these used 14 vCPU-minutes."]}}